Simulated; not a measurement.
{"formula": "BN", "crystal": "cubic BN", "space_group": "F-43m", "property": "how much a point defect lowers the lattice thermal conductivity", "of": {"defect": "Fe on B's site", "site": "4a (0, 0, 0)", "charge": -2, "unpaired_electrons": 3, "guest's_distance_from_that_site_in_r²SCAN_Å": 0.01, "masses_amu": {"Fe": 55.8, "B": 10.8}, "1e20_per_cm3_as_percent_of_the_atoms": 0.059}, "series": ["Defects on B's site in cubic BN, at a charge of −2, as scatterers of heat", "Fe on B's site in cubic BN, at each charge, as a scatterer of heat", "Fe on B's site in different crystals, at a charge of −2, as a scatterer of heat"], "method": {"programs": "VASP 6.6.1 for the forces, phono3py 4.13 for three-phonon scattering and the Boltzmann equation, FourPhonon 1.3 for four-phonon scattering, and our own scripts for the sum over the three lowest branches, isotope scattering (by Tamura's formula), relaxations, force constants and T-matrix", "steps": ["The defect's spin and starting structure were taken from a separate search of ours in VASP, among several structures. By that search's energies in r²SCAN, set against HSE06's band edges, this is its stable charge for Fermi levels from 5.75 to 5.79 eV above the valence-band top, in a gap of 5.79 eV.", "It was relaxed in r²SCAN in supercells of 64 and 216 sites, and from r²SCAN's structure in HSE06 and in PBEsol in 64, each at that method's own lattice constants, in a uniform background charge, with its spin held. Since one k-point can distort a defect in the small supercell, r²SCAN relaxed it there with 4 symmetric ones, and the force that one alone then leaves was taken out of the other two methods' relaxations. Its distances and stretching constants are given for the large supercell in r²SCAN, and for the small one in the other two. ", "In each of those, force constants were calculated for the guest and its first neighbours, and for any far-moved or spin-bearing atoms and their neighbours, by moves of ±0.02 Å, with symmetry used for equivalent atoms. In r²SCAN's small supercell that was done for the nearest 17 atoms, out to about the second neighbours, and every method takes the outer ones' part from there. HSE06 and PBEsol take the change from the small supercell to the large one from r²SCAN. Further out, to about 7 Å, the change in the force constants comes from the defect's strain and the pure crystal's third-order constants.", "Each phonon's rate of scattering is the T-matrix's, which holds to all orders for one defect in an endless crystal (after Mingo and others, 2010). It's averaged over the defect's orientations, multiplied by the concentration, and added to the phonon's other rates. A rate that is given for a frequency is a weighted mean over the phonons within about 12% of it, each scaled to it as the fourth power (or within about 20% and as the square, for the pure crystal's). So near a sharp resonance it can be far from the rate at that very frequency. Mass and bonds interfere, so their separate parts don't add up to the whole. A resonance here is a frequency at which one scattering channel's phase shift rises through an odd multiple of π/2, where that channel scatters as strongly as it can. It may be sharp or very broad, and is counted only if the shift goes on by at least 0.1π before it falls back. The shifts are found with the crystal's spectrum smoothed over about 0.2% of its highest frequency, so a resonance that needs a sharper feature of that spectrum, such as a flat band's edge, isn't counted. In 200 tests on coarser grids of frequencies and wavevectors, 96% gave the same result within 3%. In the others the lowest resonance moved by up to 60%, or was found on only one grid.", "The pure crystal was relaxed in each method, at 0 K and with no thermal expansion. HSE06's was relaxed in r²SCAN with the hybrid's change in the forces and stress added, as found in a supercell of 64 atoms.", "Its harmonic force constants come from moving each atom by ±0.02 Å, in r²SCAN in a supercell of 216 atoms. HSE06's and PBEsol's are those, plus the method's own difference from r²SCAN in 64 atoms. Each supercell has one k-point, away from Γ, and a cutoff of 420 eV. The dipoles' long-range part has VASP's Born charges in PBEsol, and the electronic permittivity in r²SCAN from our DFT code. It's multiplied by 0.97 in HSE06 and 0.83 in PBEsol, as fitted to their distant force constants.", "Its third- and fourth-order constants were fitted to the forces in small, randomly shaken supercells, in r²SCAN and in PBEsol. HSE06 has no fit of its own. It takes r²SCAN's, with the third order multiplied by 1.06, the ratio of the two methods' cubic forces in one shaken supercell.", "The conductivity is the lattice's alone, with three-phonon, four-phonon and natural isotope scattering, and is a mean over directions unless one is named. Relaxation times were summed over a mesh of 29,791 wavevectors, except in the three lowest branches, which our own script summed over 6,000 distinct ones that crowd towards Γ. There the three- and four-phonon rates are interpolated, with the three-phonon ones near Γ calculated on meshes two and four times as fine. For longer waves than were calculated, both are taken to fall as the square of the frequency. What the full solution of the Boltzmann equation adds to the relaxation times' result was taken from a mesh of 9,261 wavevectors, and the tunnelling between branches was added."], "known_error": "This method missed our pass mark against measurements at 300 K. For 11 impurities that give few free carriers, r²SCAN's added thermal resistivity is typically off by a factor of 1.6, either way, where the mark was 1.5. The worst three are off by 2.5 to 3, and the conductivity itself typically by 22%. Of 21 pairs of their samples that differ clearly, 15 are in the right order. A twelfth impurity gave no result. It's much worse for dopants that give free carriers. For five in Si, 3C-SiC and GaN, the measured added resistivity is typically four times r²SCAN's, and can be far more, probably because the carriers' own scattering is left out. So these values aren't those of a crystal with that many free carriers. The change in the force constants is cut off beyond the nearest atoms, in every method alike. Against r²SCAN's own forces for a frozen sound wave, on ten dopants, that put the bonds' part of the scattering off by about 10% in the middle of the acoustic band, and by a typical factor of 1.5 (2.7 at worst) at the lowest frequencies tested, either way. Against published calculations of 12 defects, r²SCAN's added resistivity is within 40% for nine. For three shallow dopants it's about two to four times smaller than theirs, which we haven't explained."}, "results": {"r²SCAN": {"mean_conductivity_at_300_K_without_free_carriers_W_per_m_K": {"pure": 788, "1e17 per cm³": 784, "1e18 per cm³": 757, "1e19 per cm³": 619, "1e20 per cm³": 304, "1e21 per cm³": 96.5}, "defects_per_cm3_that_lower_it_by": {"a tenth": 3.3e+18, "half": 5.3e+19}, "with_1e20_defects_per_cm3": {"fall_at_300_K_percent": 61, "added_thermal_resistivity_at_300_K_m_K_per_kW": 2.0, "conductivity_at_300_K_with_part_of_the_scattering_W_per_m_K": {"the change of mass alone": 357, "the change of the bonds alone": 379}, "other_conductivities_W_per_m_K": {"at 200 K": {"pure": 1530, "with_defects": 471}, "at 400 K": {"pure": 588, "with_defects": 265}, "at 600 K": {"pure": 414, "with_defects": 225}, "with boundaries that limit free paths to 20 nm, at 300 K": {"pure": 67.5, "with_defects": 52.8}, "with boundaries that limit free paths to 100 nm, at 300 K": {"pure": 216, "with_defects": 121}, "with boundaries that limit free paths to 1000 nm, at 300 K": {"pure": 535, "with_defects": 203}}, "below_which_half_of_the_heat_is_carried_by_relaxation_times_at_300_K": {"frequency_THz": {"pure": 11}, "free_path_nm": {"pure": 270}}, "mean_scattering_rates_of_phonons_at_300_K_per_ns": {"3 THz": {"by_the_defects": 0.63, "by_their_mass_alone": 0.34, "by_their_bonds_alone": 0.16, "in_the_pure_crystal": 5.4}, "4 THz": {"by_the_defects": 3.0, "by_their_mass_alone": 1.3, "by_their_bonds_alone": 0.54, "in_the_pure_crystal": 9.0}, "6 THz": {"by_the_defects": 180, "by_their_mass_alone": 12, "by_their_bonds_alone": 3.2, "in_the_pure_crystal": 19}, "8 THz": {"by_the_defects": 170, "by_their_mass_alone": 120, "by_their_bonds_alone": 15, "in_the_pure_crystal": 27}, "12 THz": {"by_the_defects": 86, "by_their_mass_alone": 160, "by_their_bonds_alone": 250, "in_the_pure_crystal": 39}, "16 THz": {"by_the_defects": 150, "by_their_mass_alone": 69, "by_their_bonds_alone": 170, "in_the_pure_crystal": 69}}}, "lowest_resonance": {"frequency_THz": 6.7}, "the_guest's_neighbours": [{"to": "4 N", "distance_Å": 1.84, "stretching_constant_eV_per_Å2": 18.3}], "B's_neighbours_in_the_pure_crystal": [{"to": "4 N", "distance_Å": 1.56, "stretching_constant_eV_per_Å2": 9.3}], "principal_stiffnesses_against_moving_that_atom_alone_eV_per_Å2": {"Fe": [27.1, 27.1, 27.1], "B in the pure crystal": [33.1, 33.1, 33.1]}}, "HSE06": {"mean_conductivity_at_300_K_without_free_carriers_W_per_m_K": {"pure": 879, "1e17 per cm³": 874, "1e18 per cm³": 840, "1e19 per cm³": 680, "1e20 per cm³": 330, "1e21 per cm³": 107}, "defects_per_cm3_that_lower_it_by": {"a tenth": 2.9e+18, "half": 5e+19}, "with_1e20_defects_per_cm3": {"fall_at_300_K_percent": 62, "added_thermal_resistivity_at_300_K_m_K_per_kW": 1.9, "conductivity_at_300_K_with_part_of_the_scattering_W_per_m_K": {"the change of mass alone": 387, "the change of the bonds alone": 422}, "other_conductivities_W_per_m_K": {"at 200 K": {"pure": 1720, "with_defects": 520}, "at 400 K": {"pure": 651, "with_defects": 287}, "at 600 K": {"pure": 460, "with_defects": 245}, "with boundaries that limit free paths to 20 nm, at 300 K": {"pure": 69.4, "with_defects": 54.5}, "with boundaries that limit free paths to 100 nm, at 300 K": {"pure": 226, "with_defects": 127}, "with boundaries that limit free paths to 1000 nm, at 300 K": {"pure": 579, "with_defects": 215}}, "below_which_half_of_the_heat_is_carried_by_relaxation_times_at_300_K": {"frequency_THz": {"pure": 11}, "free_path_nm": {"pure": 310}}, "mean_scattering_rates_of_phonons_at_300_K_per_ns": {"3 THz": {"by_the_defects": 0.6, "by_their_mass_alone": 0.33, "by_their_bonds_alone": 0.16, "in_the_pure_crystal": 4.7}, "4 THz": {"by_the_defects": 2.8, "by_their_mass_alone": 1.2, "by_their_bonds_alone": 0.52, "in_the_pure_crystal": 8.4}, "6 THz": {"by_the_defects": 130, "by_their_mass_alone": 11, "by_their_bonds_alone": 3.1, "in_the_pure_crystal": 16}, "8 THz": {"by_the_defects": 210, "by_their_mass_alone": 100, "by_their_bonds_alone": 14, "in_the_pure_crystal": 23}, "12 THz": {"by_the_defects": 84, "by_their_mass_alone": 170, "by_their_bonds_alone": 240, "in_the_pure_crystal": 35}, "16 THz": {"by_the_defects": 150, "by_their_mass_alone": 71, "by_their_bonds_alone": 170, "in_the_pure_crystal": 65}}}, "lowest_resonance": {"frequency_THz": 6.9}, "the_guest's_neighbours": [{"to": "4 N", "distance_Å": 1.83, "stretching_constant_eV_per_Å2": 20.2}], "B's_neighbours_in_the_pure_crystal": [{"to": "4 N", "distance_Å": 1.56, "stretching_constant_eV_per_Å2": 10.5}], "principal_stiffnesses_against_moving_that_atom_alone_eV_per_Å2": {"Fe": [28.7, 28.7, 28.7], "B in the pure crystal": [34.8, 34.8, 34.8]}}, "PBEsol": {"mean_conductivity_at_300_K_without_free_carriers_W_per_m_K": {"pure": 844, "1e17 per cm³": 839, "1e18 per cm³": 808, "1e19 per cm³": 656, "1e20 per cm³": 317, "1e21 per cm³": 101}, "defects_per_cm3_that_lower_it_by": {"a tenth": 3.1e+18, "half": 5e+19}, "with_1e20_defects_per_cm3": {"fall_at_300_K_percent": 62, "added_thermal_resistivity_at_300_K_m_K_per_kW": 2.0, "conductivity_at_300_K_with_part_of_the_scattering_W_per_m_K": {"the change of mass alone": 373, "the change of the bonds alone": 395}, "other_conductivities_W_per_m_K": {"at 200 K": {"pure": 1640, "with_defects": 494}, "at 400 K": {"pure": 626, "with_defects": 275}, "at 600 K": {"pure": 436, "with_defects": 232}, "with boundaries that limit free paths to 20 nm, at 300 K": {"pure": 69.5, "with_defects": 54.1}, "with boundaries that limit free paths to 100 nm, at 300 K": {"pure": 225, "with_defects": 125}, "with boundaries that limit free paths to 1000 nm, at 300 K": {"pure": 566, "with_defects": 211}}, "below_which_half_of_the_heat_is_carried_by_relaxation_times_at_300_K": {"frequency_THz": {"pure": 11}, "free_path_nm": {"pure": 290}}, "mean_scattering_rates_of_phonons_at_300_K_per_ns": {"3 THz": {"by_the_defects": 0.7, "by_their_mass_alone": 0.36, "by_their_bonds_alone": 0.17, "in_the_pure_crystal": 5.2}, "4 THz": {"by_the_defects": 3.5, "by_their_mass_alone": 1.4, "by_their_bonds_alone": 0.58, "in_the_pure_crystal": 9.2}, "6 THz": {"by_the_defects": 380, "by_their_mass_alone": 13, "by_their_bonds_alone": 3.6, "in_the_pure_crystal": 17}, "8 THz": {"by_the_defects": 100, "by_their_mass_alone": 130, "by_their_bonds_alone": 18, "in_the_pure_crystal": 23}, "12 THz": {"by_the_defects": 92, "by_their_mass_alone": 140, "by_their_bonds_alone": 250, "in_the_pure_crystal": 37}, "16 THz": {"by_the_defects": 160, "by_their_mass_alone": 71, "by_their_bonds_alone": 160, "in_the_pure_crystal": 69}}}, "lowest_resonance": {"frequency_THz": 6.4}, "the_guest's_neighbours": [{"to": "4 N", "distance_Å": 1.82, "stretching_constant_eV_per_Å2": 19.1}], "B's_neighbours_in_the_pure_crystal": [{"to": "4 N", "distance_Å": 1.56, "stretching_constant_eV_per_Å2": 10.0}], "principal_stiffnesses_against_moving_that_atom_alone_eV_per_Å2": {"Fe": [26.2, 26.2, 26.2], "B in the pure crystal": [33.0, 33.0, 33.0]}}}, "agreement": "At 300 K, 1e20 of these defects per cm³ lower the mean conductivity by 61% in r²SCAN, 62% in HSE06 and 62% in PBEsol. So the methods agree closely on the added resistivity, whose largest value is 1.07 times the smallest. Beside that of the B that it replaces, the guest's mean stiffness is 18% lower in r²SCAN, 18% lower in HSE06 and 20% lower in PBEsol. In every method the changes of mass and of the bonds scatter about equally. The lowest resonance is at 6.7 THz in r²SCAN, 6.9 THz in HSE06 and 6.4 THz in PBEsol.", "structure": {"host": {"cell_in_Å": {"r²SCAN": {"a": 3.613}, "HSE06": {"a": 3.597}, "PBEsol": {"a": 3.607}}, "sites_in_r²SCAN": [["B", "4a", 0.0, 0.0, 0.0], ["N", "4c", 0.25, 0.25, 0.25]], "starting_structure": "a measured one from the Crystallography Open Database"}, "the_guest's_place_in_r²SCAN_as_fractions_of_the_cell": [0.999, 0.999, 0.001], "nearby_atoms_in_r²SCAN_in_Å_from_the_guest_with_x_along_a_and_y_in_the_plane_of_a_and_b": [["Fe", 0.0, 0.0, 0.0], ["N", 1.07, 1.07, 1.06], ["N", -1.06, -1.06, 1.06], ["N", -1.06, 1.07, -1.07], ["N", 1.07, -1.06, -1.07], ["B", -1.82, -1.82, 0.03], ["B", -1.82, 0.04, -1.82], ["B", 1.82, 0.04, 1.82], ["B", -0.03, -1.82, 1.82], ["B", 1.82, -1.82, -0.04], ["B", 0.04, -1.82, -1.82], ["B", -1.82, 1.82, -0.04], ["B", -1.82, -0.03, 1.82], ["B", 0.04, 1.82, 1.82], ["B", 1.82, 1.82, 0.03], ["B", -0.03, 1.82, -1.82], ["B", 1.82, -0.03, -1.82]]}, "notes": {"on all the methods": ["These values are for this defect alone, spread at random, with no clusters or precipitates. The higher concentrations may be far more than the crystal can dissolve.", "A charged defect comes with free carriers or with other defects that balance its charge, and their own scattering is left out, as is any heat that carriers conduct. For a shallow dopant, the free carriers can scatter more than the dopant does.", "The charge's pull on the ions is included only within the supercell. In 16 tests in r²SCAN, carrying it on to 11 Å by Coulomb's law typically raised the added resistivity by about 10% (from −4 to +21%), so it's probably a little low here, unless other charges screen that pull. The rates at the lowest frequencies typically rose by half, and at most nearly threefold, while some others fell. In 56 more tests it moved the lowest resonance by over 10% in about a tenth, and at most by a factor of two.", "Scattering by the defect's spin, or by its hopping between equivalent distortions, is left out.", "Spin–orbit coupling is left out.", "In r²SCAN, the added resistivity at 1e20 per cm³ changes by 1.8% without the finest mesh of wavevectors, by relaxation times, and by 10% if the second neighbours' own force constants come from the strain alone.", "In the small supercell, one k-point leaves a force of up to 0.19 eV/Å in r²SCAN on the structure that was relaxed with several. So the defect feels its periodic images strongly there, and the other methods' differences from r²SCAN are less sure.", "The pure crystal's own force constants and scattering rates were calculated once beforehand, in 86 core-hours, which the runs below leave out.", "VASP prints its BRMIX warning once in a charged cell's first, rough run, since that starts from neutral atoms' density. That one is harmless."]}, "run_times": ["r²SCAN relaxation in VASP, 2 runs (64 to 216 atoms): 351 to 921 s each on 32 vCPUs (AMD EPYC, Intel Xeon).", "r²SCAN relaxation in VASP (64 atoms): 97 s on 16 vCPUs (AMD EPYC).", "r²SCAN force constants in VASP (64 atoms): 529 s on 16 vCPUs (AMD EPYC).", "the change in the force constants, and the supercell's stability, 4 runs: 1 to 2 s each on 4 vCPUs (AMD EPYC, Intel Xeon).", "r²SCAN force constants in VASP, 2 runs (216 atoms): 1,285 to 1,649 s each on 32 vCPUs (Intel Xeon).", "the T-matrix, and the Boltzmann equation in phono3py, 3 runs: 359 to 519 s each on 16 vCPUs (AMD EPYC, Intel Xeon).", "the scattering's phase shifts, for any resonances, 3 runs: 87 to 100 s each on 16 vCPUs (Intel Xeon).", "HSE06 relaxation in VASP (64 atoms): 445 s on 16 vCPUs (AMD EPYC).", "HSE06 single point, with the orbitals' phases, in VASP (64 atoms): 153 s on 16 vCPUs (AMD EPYC).", "HSE06 force constants in VASP (64 atoms): 2,006 s on 16 vCPUs (AMD EPYC).", "PBEsol relaxation in VASP (64 atoms): 79 s on 16 vCPUs (Intel Xeon).", "PBEsol force constants in VASP (64 atoms): 342 s on 16 vCPUs (AMD EPYC)."]}